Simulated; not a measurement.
{"reaction": "Pt(CO)3(PF3) → Pt(CO)2(PF3) + CO", "what": "Loss of CO from tricarbonyl(trifluorophosphine)platinum as a neutral molecule, in the gas", "ligands": {"CO": "carbonyl", "PF3": "trifluorophosphine"}, "about": "Each species is calculated as one uncharged molecule in vacuum, in its lowest form found, whatever its form in a real solid, liquid or vapour. Molecules are chosen to fill series, and some have never been made.", "series": ["Loss of CO from Pt(CO)3Z (Z neutral) as a neutral molecule, in the gas"], "method": {"program": "Our DFT code, in Gaussian basis sets, with all electrons and scalar relativity (X2C).", "structures": "Shapes, conformers and spins were searched with the learned potential OrbMol-v2. The lowest few of each spin were then relaxed in PBE0-D3(BJ), which also gave the harmonic vibrations. That used x2c-TZVPPall on C and H, and the energies' basis on other atoms.", "energies": "Single points on those structures, each with a search for lower electronic states, in x2c-TZVPPall (quadruple zeta from K on) with added diffuse functions, and with no counterpoise correction. Open shells are unrestricted, and so is a singlet where that lowers it. Each species has the spin that is lowest in ωB97M-V, which is the main method. ωB97M(2) is a double hybrid.", "CCSD(T)": "On restricted Hartree–Fock orbitals, in x2c-TZVPPall, plus MP2's change on going to x2c-QZVPPall with added diffuse functions. Hf to Hg instead have cc-pwCVTZ-PP and cc-pwCVQZ-PP, with core potentials. The valence is correlated, with any shells just under it, and the rest is frozen. It isn't extrapolated to a complete basis.", "ωB97M-V in PySCF": "A repeat in a second code, PySCF, on the same structures, in def2-TZVPPD, which has core potentials beyond Kr and otherwise no relativity.", "thermal_terms": "An ideal gas at 1 bar, of rigid rotors with PBE0-D3(BJ)'s unscaled harmonic vibrations. The entropy of modes under about 100 cm⁻¹ is damped by Grimme's formula. Only one conformer counts, so entropies and free energies of floppy molecules are rough. All the methods share these terms, and the spin–orbit shift.", "charges_and_bond_orders": "Intrinsic charges and spin populations come from our DFT code's own form of intrinsic atomic orbitals, and bond orders are Wiberg–Mayer indices in similar orbitals.", "spin_orbit_coupling": "Its shift is that of self-consistent two-component PBE0, in a triple-zeta basis with spin–orbit core potentials on heavy atoms. A light degenerate radical has its first-order lowering instead, and a free F, Cl or Br atom has its hydride's shift plus that lowering (an atom's from our DFT code's built-in PBE atom)."}, "check_against_measurements": "This reaction counts as unchecked, as the check had too few cases like it. On 25 measured binding enthalpies of neutral ligands (mostly CO on transition metals, and amines and ethers on group 13), ωB97M-V is off by a mean of 13 kJ/mol (12%), and misses the marks that were set beforehand.", "check_of_the_search": "Of 139 random reactions that were searched again, with 2.5 times the effort and other random starts, 0 of 263 species and 2 of 32 saddles came out over 4 kJ/mol lower. The largest fall in a barrier was 41 kJ/mol (13%). The reaction enthalpies moved by a mean of 0.1 kJ/mol (0.04%). That leaves out 1 whose repeat hadn't ended.", "products_less_reactants": {"enthalpy_at_298_K_kJ_per_mol": {"ωB97M-V": 60.1, "PBE0-D3(BJ)": 77.4, "r²SCAN-D4": 85.8, "ωB97M(2)": 72.8, "CCSD(T)": 58.5, "ωB97M-V in PySCF": 50.9}, "agreement": "The 6 values agree on its sign. They span 35 kJ/mol, or 58% of ωB97M-V's.", "its_parts_kJ_per_mol": {"ωB97M-V electronic energy": 64.6, "spin–orbit shift": 1.0, "PBE0-D3(BJ) zero-point energy": -7.5, "heating to 298 K": 2.1}, "PBE0-D3(BJ)_entropy_at_298_K_J_per_mol_K": 162, "ωB97M-V_Gibbs_energy_at_1_bar_kJ_per_mol": {"298 K": 12, "500 K": -22, "700 K": -56}, "D3(BJ)_dispersion's_part_of_PBE0's_value_kJ_per_mol": 9.1}, "the_broken_bond_in_PBE0-D3(BJ)": {"ligand": "CO", "distances_Å": {"Pt–C": 1.949}, "bond_order": 0.67, "relaxed_force_constant_N_per_m": 224, "ligand's_intrinsic_charge_e": -0.22, "ligand's_Bader_charge_e": -0.08, "electronic_energy_to_part_the_unrelaxed_fragments_kJ_per_mol": 166, "their_relaxation_afterwards_kJ_per_mol": {"the rest": -84, "the ligand": -1}}, "ceilings_on_the_rate": {"method": "A rough ceiling, as no path was searched: the equilibrium constant, times the rate at which the two products would rejoin if every collision of hard spheres 5 Å across did so, and at most kT/h. A barrier to rejoining, a change of spin or the need to line up makes the real rate lower, perhaps by powers of ten. It's the forward rate alone, in the high-pressure limit, so a small molecule at a reactor's pressure can be far slower, and a surface far faster. The rates aren't checked against measurements, and an error of 10 kJ/mol changes one 8-fold at 300 °C. The methods share their entropies, whose error can be tenfold too, and isn't in the spread.", "200 °C": {"log10_of_the_rate_per_s": {"ωB97M-V": 11.8, "PBE0-D3(BJ)": 9.9, "r²SCAN-D4": 9.0, "ωB97M(2)": 10.4, "CCSD(T)": 12.0}, "spread_across_methods_in_powers_of_ten": 3.0, "in_ωB97M-V": {"set_by": "the products' parting", "ΔH_kJ_per_mol": 59, "log10_of_the_prefactor_of_exp(−ΔH/RT)_per_s": 18.3}}, "300 °C": {"log10_of_the_rate_per_s": {"ωB97M-V": 13.0, "PBE0-D3(BJ)": 11.4, "r²SCAN-D4": 10.6, "ωB97M(2)": 11.8, "CCSD(T)": 13.1}, "spread_across_methods_in_powers_of_ten": 2.4, "at the cap that kT/h sets": ["CCSD(T)"], "in_ωB97M-V": {"set_by": "the products' parting", "ΔH_kJ_per_mol": 58, "log10_of_the_prefactor_of_exp(−ΔH/RT)_per_s": 18.2}}, "400 °C": {"log10_of_the_rate_per_s": {"ωB97M-V": 13.1, "PBE0-D3(BJ)": 12.4, "r²SCAN-D4": 11.8, "ωB97M(2)": 12.8, "CCSD(T)": 13.1}, "spread_across_methods_in_powers_of_ten": 1.4, "at the cap that kT/h sets": ["ωB97M-V", "CCSD(T)"]}}, "species": [{"species": "Pt(CO)3(PF3)", "name": "tricarbonyl(trifluorophosphine)platinum", "formula": "C3F3O3PPt", "spin": "singlet", "starts_relaxed": {"by the learned potential": 16, "by DFT, until clearly higher": 2}, "in_PBE0-D3(BJ)": {"bonds_to_the_centre": [{"ligand": "CO", "count": 3, "distances_Å": {"Pt–C": 1.949}, "bond_order": 0.67, "relaxed_force_constant_N_per_m": 224, "ligand's_intrinsic_charge_e": -0.22}, {"ligand": "PF3", "count": 1, "distances_Å": {"Pt–P": 2.232}, "bond_order": 0.57, "relaxed_force_constant_N_per_m": 180, "ligand's_intrinsic_charge_e": -0.04}], "angles_degrees": {"C–Pt–C": [111], "C–Pt–P": [108]}, "centre's_charge_e": {"intrinsic": 0.69, "Bader": 0.13}, "dipole_moment_D": 0.34, "highest_filled_level_eV": -7.65, "orbital_gap_eV": 6.59, "zero_point_energy_kJ_per_mol": 89.4, "entropy_at_298_K_J_per_mol_K": 476, "strongest_harmonic_infrared_bands_[cm⁻¹,km/mol]": [[359, 79], [400, 75], [889, 832], [2144, 2016], [2190, 242]], "atoms_Å": "Pt 0.000 0.000 0.000; C 0.910 0.331 1.692; O 1.458 0.513 2.667; C -1.524 -1.190 0.246; O -2.401 -1.897 0.375; C -0.547 1.673 -0.837; O -0.851 2.641 -1.342; F 2.891 -1.311 -0.866; P 1.446 -1.011 -1.367; F 1.111 -2.429 -1.922; F 1.823 -0.333 -2.720"}}, {"species": "Pt(CO)2(PF3)", "name": "dicarbonyl(trifluorophosphine)platinum", "formula": "C2F3O2PPt", "spin": "singlet", "starts_relaxed": {"by the learned potential": 16, "by DFT, until clearly higher": 1}, "in_PBE0-D3(BJ)": {"bonds_to_the_centre": [{"ligand": "CO", "count": 2, "distances_Å": {"Pt–C": 1.919}, "bond_order": 0.77, "relaxed_force_constant_N_per_m": 262, "ligand's_intrinsic_charge_e": -0.17}, {"ligand": "PF3", "count": 1, "distances_Å": {"Pt–P": 2.213}, "bond_order": 0.62, "relaxed_force_constant_N_per_m": 198, "ligand's_intrinsic_charge_e": 0.02}], "angles_degrees": {"C–Pt–C": [127], "C–Pt–P": [116, 117]}, "centre's_charge_e": {"intrinsic": 0.32, "Bader": 0.08}, "dipole_moment_D": 0.13, "highest_filled_level_eV": -7.52, "orbital_gap_eV": 4.6, "zero_point_energy_kJ_per_mol": 68.5, "entropy_at_298_K_J_per_mol_K": 440, "strongest_harmonic_infrared_bands_[cm⁻¹,km/mol]": [[429, 104], [890, 702], [900, 152], [2130, 1354], [2175, 370]], "atoms_Å": "Pt 0.000 0.000 0.000; C -0.966 -0.023 -1.658; O -1.521 -0.055 -2.648; C -0.282 1.194 1.477; O -0.425 1.888 2.364; F 2.209 -1.865 1.604; P 1.603 -1.511 0.210; F 2.936 -1.241 -0.547; F 1.343 -2.974 -0.261"}}, {"species": "CO", "name": "carbon monoxide", "formula": "CO", "smiles": "[C-]#[O+]", "spin": "singlet"}], "run_times": ["search over shapes, conformers and spins, with the learned potential OrbMol-v2, 3 runs (2 to 11 atoms): 11 to 32 s each on 4 vCPUs (AMD EPYC, Intel Xeon).", "PBE0-D3(BJ) relaxations and vibrations, in our DFT code, 2 runs (9 to 11 atoms): 391 to 722 s each on 8 vCPUs (AMD EPYC).", "single points in four functionals, with PBE0's charges and bond orders, in our DFT code, 2 runs (9 to 11 atoms): 125 to 157 s each on 8 vCPUs (AMD EPYC).", "PBE0-D3(BJ) relaxations and vibrations, in our DFT code (2 atoms): 6 s on 4 vCPUs (AMD EPYC).", "single points in four functionals, with PBE0's charges and bond orders, in our DFT code (2 atoms): 9 s on 4 vCPUs (AMD EPYC).", "PBE0 single points without and with spin–orbit coupling, in our DFT code (11 atoms): 18 s on 8 vCPUs (AMD EPYC).", "CCSD(T) in a triple-zeta basis, and MP2 in a quadruple-zeta one, in our DFT code, 2 runs (9 to 11 atoms): 352 to 696 s each on 16 vCPUs (AMD EPYC).", "PBE0 single points without and with spin–orbit coupling, in our DFT code, 2 runs (2 to 9 atoms): 3 to 20 s each on 4 vCPUs (AMD EPYC).", "CCSD(T) in a triple-zeta basis, and MP2 in a quadruple-zeta one, in our DFT code (2 atoms): 3 s on 4 vCPUs (AMD EPYC).", "PBE0-D3(BJ) single points of the two unrelaxed fragments, in our DFT code (9 atoms): 51 s on 4 vCPUs (AMD EPYC)."]}